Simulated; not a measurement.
{"film": "amorphous InGaZnO₄", "defect": "one added H", "series": "Added H atoms in amorphous InGaZnO₄, from site to site", "method": "Plane-wave PAW DFT in our DFT code, at the one k-point (¼, ¼, ¼) and at the film's own fixed lattice. r²SCAN found the structures, with the middle of a smooth cutoff at 330 eV in the searches and then at 540 eV. HSE06, DD-PBE0 and HISS are single points at those structures, at 510 eV. DD-PBE0 has 1/ε∞ = 0.276 of exact exchange, by the film's calculated ε∞, and HISS is a double range-separated hybrid. An even number of electrons was relaxed without spin, and then tested for a lower magnetic state in r²SCAN, but in the hybrids only at saddles with a narrow gap. \"HSE06, relaxed\" is no single point, but has each structure converged again in HSE06. At each charge DFT relaxed starting structures about the site, and for a full shell that stayed there a learned potential proposed more. The lowest form at the site was taken, which needn't be the lowest in the cell. Where hops were searched, it then settled, step by step, into any lower minimum that it reaches with its electrons kept, either over less than 0.2 eV or, if that minimum is no hop away, by a way no higher than its lowest hop. Values are for the settled form unless they say otherwise. H was searched throughout one sphere, of radius 3.5 Å about an O, so its forms lie at different places. At +1 it's a hydroxyl. At −1 it was searched as H⁻ on metal, and separately as a hydroxyl beside two electrons that metals trap within 4.2 Å of the H, and a level takes the lower of those in each method unless it says otherwise. That second search mostly began by drawing two metals together as the O between them made way. It had no learned potential, hops or settling, so how fast its form arises is unknown, and charge 0 wasn't started from it. A formation energy has the Fermi level at the conduction edge, counts O from ½O₂ and H from ½H₂ at rest, and has Kumagai and Oba's correction for a charge's images. A level (q/q′) is the Fermi level at which those charges tie. Levels are counted from the same method's conduction edge in the perfect cell, with its atoms at rest, so a negative one is in the gap and a positive one in the band. That edge is at Γ, from a 2×2×2 mesh. Electrons that spread over more than a quarter of the atoms are the band's, and give no value. Atoms' shares and charges, lengths and harmonic wavenumbers are r²SCAN's. A free energy adds the ideal gas and three modes for each atom that comes or goes, and no other change in the film's vibrations or edges. To see whether the glass itself had relaxed, each full shell's form was undone, with any missing O put back in the best of up to 25 holes. A form one hop away wasn't, and may include such a gain. It's the end of one of the lowest few hops, and others may end lower. In, Ga and Zn count as bonded to O within 2.65, 2.35 and 2.5 Å, and to H within 2.45, 2.2 and 2.25. A bond to O is broken or made if it passes that by 0.15 Å on both sides. Coordinates are in Å from the O, the vacant site, the H or the middle of two H.", "film's_making": "The film is modelled by 8 cubic, periodic and stoichiometric cells of 168 atoms, with no surface and no hydrogen of their own. A learned potential cooled each from a melt, at 10 K/ps from 1,900 to 700 K, at no pressure. r²SCAN relaxed the cells to zero pressure, though a cube keeps a shear stress of about 1 GPa, and aged them: it put a vacancy (neutral, and +2) or a proton at each O, or a hydride beside each metal atom, relaxed, undid that and relaxed again, and kept any form that was over 0.04 eV lower with no O–O or metal–metal bond. A wider search can still find lower ones. A sputtered or ALD film isn't made so, and its structure may differ.", "known_errors": "At 34 sites r²SCAN's search was repeated with twice the effort and another seed. Of their 60 forms, 49 kept their energy within 0.05 eV. Seven came out lower, by up to 0.4 eV (about 30% of r²SCAN's gap), and four higher, by up to 0.75. Forms in five compositions were relaxed again in cells eight times as large, in r²SCAN at the lower cutoff and with no new search. Some bare vacancies then gave their electrons to the band, and fell by 0.4 to 1.5 eV (30% of r²SCAN's gap or more), so the small cell can hold forms that a film wouldn't. They were all three neutral ones whose filled level lay within 0.3 eV of the conduction edge, three of 13 from there to 0.7, and seven of nine at +1 within 0.6, but none of 13 deeper forms. With electrons kept at the defect, 39 levels moved by 0.05 eV (root mean square; 4% of that gap), and 81 formation energies by 0.06, but 20 others, in which more than five atoms move over 0.5 Å, by 0.18 (15%). At the same structures, 16 r²SCAN levels differed in VASP by 0.04 eV, and 40 formation energies by 0.07 (root mean squares; 3 and 5% of the gap). From each method's conduction edge, 29 levels lay on average 0.57 eV higher in r²SCAN than in the RPA with G₀W₀'s edge, and 0.40 higher in HSE06 (19 and 14% of G₀W₀'s gap). DD-PBE0's and HISS's differed from the RPA's by 2 and 5% of it (root mean squares), though their gaps are 17% wider. Those tests were made before the hydroxyl was searched at −1. With about twice the starts its energy stayed within 0.05 eV at 17 of 24 sites, fell at six, by up to 0.3 eV (about 25% of r²SCAN's gap), and rose at one, by 0.4. A site then also starts from the whole cell's other minima, which lowered about one in eight, by a median of 0.3 eV and up to 1.2. Others may be missed by as much. In cells eight times as large, 20 forms with two electrons trapped beside one H were relaxed again too. Five of the nine whose filled level lay over r²SCAN's conduction edge or within 0.3 eV of it gave them to the band, but none of 11 deeper ones. With their electrons kept, their levels moved by 0.05 eV (root mean square; 3% of r²SCAN's gap). With the hydroxyl, 13 r²SCAN levels differed in VASP by 0.02 eV (2% of the gap), and 11 lay on average 0.57 eV over the RPA's, HSE06's 0.36 over, DD-PBE0's 0.04 under and HISS's 0.06 over (19, 12, 1 and 2% of G₀W₀'s gap). The correction for images puts its whole charge at the H, which by a model of two point charges lowers its level by about 0.02 eV.", "lab_check": "We found no measured thermodynamic level or formation energy of this defect in an amorphous film, so those and their trends with composition are unchecked. r²SCAN and HSE06 make H a shallow donor in crystalline ZnO, In₂O₃ and β-Ga₂O₃, as H or muonium is observed to be, while DD-PBE0 and HISS put its (+1/−1) level 0.3 eV under β-Ga₂O₃'s conduction edge. In dense amorphous InGaZnO₄ each method makes the lowest H⁺ stabler than the lowest H⁻ up to the conduction edge, in all eight cells, and in HSE06 no neutral atom was stable at any of 58 sites, as measured carriers and muons imply. A hydroxyl beside two trapped electrons, which was searched after that check, is stabler than the cell's lowest H⁺ at the edge in one of them in DD-PBE0 and HISS, and in none in r²SCAN or HSE06. With no bar set, H⁻'s filled level there (at the 50 or so sites where it stood out from the valence band) was on average 27% shallower in HSE06 than a measured state that grows with H but may be OH's, and 3 to 6% deeper in HISS and DD-PBE0. Five of hydrogen's harmonic wavenumbers in crystalline ZnO and In₂O₃ were 5.3% from measured ones in r²SCAN (root mean square, with the stretches' anharmonicity taken out), which just misses our bar of 5%. HSE06's gap of amorphous InGaZnO₄ is 21% under measured ones, and DD-PBE0's and HISS's are 8 to 9% over.", "cell": {"atoms": "In24 Ga24 Zn24 O96", "side_Å": 12.84, "film's_density_g/cm³": 5.84}, "site": "cell 5, site 159, an O that was chosen at random, apart from its cell's others", "cell's_gap_eV": {"r²SCAN": 1.36, "HSE06": 2.48, "DD-PBE0": 3.43, "HISS": 3.39, "HSE06, relaxed": 2.52}, "calculated_static_permittivity_in_the_correction": 13.1, "charges": [{"charge": "+1", "starting_structures": "62, of which 16 went to another place or bonding", "hydrogen_is": "a hydroxyl", "hydrogen": [{"nearest_O_Å": 1.0, "next_O_Å": 1.76, "between_those_O_Å": 2.73, "nearest_O's_metals": "Ga at 1.87 Å (4 O), Zn at 2.09 Å (4 O), Zn at 2.09 Å (4 O)", "Bader_charge_e": 0.63}], "from_the_chosen_site_Å": 3.5, "film's_change": {"furthest_move": "O by 0.37 Å"}, "atoms_within_3.5_Å_xyz": "H 0.00 0.00 0.00; O -0.79 0.01 -0.62; O 1.61 0.04 0.69; Ga -2.25 -1.00 -0.05; Zn 0.01 -0.70 -2.41; Zn 1.93 1.58 -0.48; Zn -1.64 1.92 -0.65; O 1.79 0.07 -1.98; O 0.33 2.67 -0.78; Ga 1.72 -0.06 2.50; In 2.66 -1.40 -0.69; O -1.60 -2.65 0.51; O -2.76 -0.26 1.53; O 1.37 -2.98 0.01; O -0.46 -2.60 -2.22", "H's_wavenumbers_cm⁻¹": [3049, 1120, 1028], "formation_energy_eV": {"r²SCAN": -0.77, "HSE06": -0.56, "DD-PBE0": -0.16, "HISS": -0.17, "HSE06, relaxed": -0.52}, "of_which_the_images'_correction_in_r²SCAN_eV": 0.12, "to_add_for_a_free_energy_eV": {"for its H, against 0.05 bar of H₂": {"100 °C": 0.44}}}, {"charge": "0", "searched_without": "any start from the hydroxyl beside trapped electrons, which with one electron may be a form too, and the lowest", "starting_structures": "2, of which 2 gave electrons to the conduction band", "no_form": "r²SCAN found none here, and the hybrids weren't tried."}, {"charge": "−1", "searched_as": "H⁻ on metal", "starting_structures": "45, of which 5 went to another place or bonding and 7 gave electrons to the conduction band", "hydrogen_is": "H on metal", "hydrogen": [{"nearest_O_Å": 2.466, "its_metals": "In at 1.86 Å (4 O), In at 2.19 Å (5 O)", "Bader_charge_e": -0.46}], "from_the_chosen_site_Å": 2.28, "film's_change": {"furthest_move": "O by 1.20 Å", "move_over_0.5_Å": "2 O", "bonds_broken": "1 In–O", "bonds_made": "1 In–O and 1 Zn–O"}, "atoms_within_3.5_Å_xyz": "H 0.00 0.00 0.00; In 1.61 -0.64 -0.67; In -0.64 -1.62 1.32; O -2.25 0.65 0.76; O 1.22 -0.66 2.09; O 0.41 -2.45 -0.36; Ga -2.45 -0.33 -0.77; O 0.47 2.43 0.79; Ga 1.03 1.20 2.08; O -1.41 0.13 -2.25; Zn -1.41 2.36 0.28; O 2.66 1.02 0.15; O -2.26 -2.08 -0.12; O 1.53 -0.18 -2.74; Ga 1.98 2.76 -0.25; Ga -0.12 -0.62 -3.42", "H's_wavenumbers_cm⁻¹": [1384, 807, 761], "highest_filled_Kohn–Sham_level_with_over_8%_on_H,_where_near_or_over_the_valence_edge_eV": {"HSE06": -2.02, "DD-PBE0": -2.94, "HISS": -2.83, "HSE06, relaxed": -2.05}, "formation_energy_eV": {"r²SCAN": 1.6, "HSE06": 1.49, "DD-PBE0": 1.09, "HISS": 1.22, "HSE06, relaxed": 1.45}, "of_which_the_images'_correction_in_r²SCAN_eV": 0.1, "to_add_for_a_free_energy_eV": {"for its H, against 0.05 bar of H₂": {"100 °C": 0.3}}}, {"charge": "−1", "searched_as": "a hydroxyl beside two trapped electrons", "starting_structures": "100, of which 48 gave electrons to the conduction band, 10 went to another place or bonding and 1 trapped their charge elsewhere in the film", "hydrogen_is": "a hydroxyl", "hydrogen": [{"nearest_O_Å": 0.983, "next_O_Å": 1.71, "between_those_O_Å": 2.66, "nearest_O's_metals": "Ga at 1.92 Å (5 O), Zn at 1.98 Å (5 O)", "Bader_charge_e": 0.61}], "trapped_electrons": {"of_the_highest_filled_level": "In with 3 O has 22% (and gains 0.63 e), In with 5 O has 15% (and gains 0.45 e)", "closest_of_those_metals": "In–In at 2.87 Å, against 3.47 in the perfect film"}, "from_the_chosen_site_Å": 2.63, "film's_change": {"furthest_move": "O by 3.46 Å", "move_over_0.5_Å": "2 O", "bonds_broken": "2 In–O and 1 Zn–O", "bonds_made": "1 Ga–O and 2 Zn–O"}, "atoms_within_3.5_Å_xyz": "H 0.00 0.00 0.00; O 0.12 -0.35 0.91; O -0.76 0.50 -1.45; Ga -2.14 -0.56 -0.94; Ga 1.68 0.41 1.73; O 2.44 0.68 0.04; Zn -1.37 -0.04 2.19; O -1.56 -2.28 -0.35; O -2.74 0.13 0.63; O 1.45 -2.54 -0.74; Zn -1.54 2.27 -1.39; Zn 0.06 -0.18 -3.08; Zn 2.04 2.04 -1.22; In 2.79 -0.89 -1.34; Ga -0.20 -2.98 -1.44; O 0.43 0.30 3.31; O 1.90 0.51 -2.72; In 1.21 -2.86 1.37; O 2.41 -1.33 2.16", "H's_wavenumbers_cm⁻¹": [3321, 1137, 873], "trapped_electrons'_Kohn–Sham_level_eV": {"r²SCAN": -0.67, "HSE06": -1.3, "DD-PBE0": -2.15, "HISS": -1.83, "HSE06, relaxed": -1.37}, "formation_energy_eV": {"r²SCAN": 1.08, "HSE06": 0.88, "DD-PBE0": 0.5, "HISS": 0.72, "HSE06, relaxed": 0.85}, "of_which_the_images'_correction_in_r²SCAN_eV": 0.09, "to_add_for_a_free_energy_eV": {"for its H, against 0.05 bar of H₂": {"100 °C": 0.45}}, "relaxed_at_+1,_in_r²SCAN_at_the_lower_cutoff": {"over_the_form_given_at_+1_eV": 1.91, "film's_furthest_atom_from_its_first_place_Å": 3.67}}], "level_(+1/−1)_from_the_conduction_edge_eV": {"r²SCAN": 0.92, "HSE06": 0.72, "DD-PBE0": 0.33, "HISS": 0.45, "HSE06, relaxed": 0.68}, "that_level_with_each_form_at_−1_eV": {"searched as H⁻ on metal": {"r²SCAN": 1.19, "HSE06": 1.02, "DD-PBE0": 0.62, "HISS": 0.7, "HSE06, relaxed": 0.98}, "searched as a hydroxyl beside two trapped electrons": {"r²SCAN": 0.92, "HSE06": 0.72, "DD-PBE0": 0.33, "HISS": 0.45, "HSE06, relaxed": 0.68}}, "stable_charge_at_the_conduction_edge,_before_any_hop": {"r²SCAN": "+1", "HSE06": "+1", "DD-PBE0": "+1", "HISS": "+1", "HSE06, relaxed": "+1"}, "those_methods_agree_on_it": true, "repeats": [{"method": "Exact exchange with RPA correlation in our DFT code, on r²SCAN's orbitals, with a screening cutoff of 200 eV and at the same k-point and structures. The program warns of so coarse a mesh, but in one InGaZnO₄ cell a 2×2×2 one moved a level and two barriers by under 0.01 eV (about 1% of a barrier). The gap and the edge are G₀W₀'s, on r²SCAN, with a 2×2×2 mesh and a screening cutoff of 100 eV, and the images' correction is r²SCAN's.", "cell's_gap_eV": 2.97, "level_(+1/−1)_with_the_first_form_at_−1,_from_the_conduction_edge_eV": 0.59}], "notes": ["In the second form at −1, the film doesn't go back once the defect is undone, but in r²SCAN stays 2.64 eV over where it began."], "note_on_the_runs": "A run of rough relaxations has up to four, with the time of all and the steps of the longest.", "run_times": ["rough r²SCAN relaxations of a search, in our DFT code, 48 runs (168 to 169 atoms): 52 to 2,499 s each on 4 vCPUs (AMD EPYC, Intel Xeon).", "relaxations with a learned potential, and not DFT, 2 runs (169 atoms): 6 to 7 s each on one shared H100.", "rough r²SCAN relaxations of a search, in our DFT code, 12 runs (168 to 169 atoms): 40 to 674 s each on 8 vCPUs (AMD EPYC).", "r²SCAN relaxation and single point, in our DFT code, 4 runs (168 to 169 atoms): 170 to 467 s each on 8 vCPUs (AMD EPYC, Intel Xeon).", "single points in HSE06, DD-PBE0, HISS, with the search for lower states, in our DFT code, 3 runs (168 to 169 atoms): 41 to 46 s each on one H200.", "HSE06 relaxation and single point, in our DFT code, 3 runs (168 to 169 atoms): 19 to 25 s each on one H200.", "r²SCAN force constants by finite differences, in our DFT code, 3 runs (169 atoms): 208 to 550 s each on 8 vCPUs (AMD EPYC).", "the molecule H₂ in each method, in our DFT code (2 atoms): 114 s on 8 vCPUs (AMD EPYC).", "single points in HSE06, DD-PBE0, HISS, with the search for lower states, in our DFT code (169 atoms): 42 s on one H100.", "HSE06 relaxation and single point, in our DFT code (169 atoms): 26 s on one H100.", "single point with r²SCAN, then GW, in our DFT code (168 atoms): 38 s on one H200.", "single point with r²SCAN, then the RPA, in our DFT code (169 atoms): 93 s on one H100.", "single point with r²SCAN, then the RPA, in our DFT code (169 atoms): 85 s on one H200.", "r²SCAN relaxation and single point, in our DFT code (168 atoms): 12 s on one H200.", "single points in r²SCAN, HSE06, DD-PBE0, HISS, with the search for lower states, in our DFT code (168 atoms): 130 s on one H100.", "single points in HSE06, with the search for lower states, in our DFT code (168 atoms): 35 s on one H200."]}